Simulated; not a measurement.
{"formula": "Ba2TiSnO6", "space_group": "Fm-3m", "property": "point defect", "of": {"defect": "O vacancy"}, "method": {"name": "DD-RSH-CAM supercell at one k-point, with the atoms held where r²SCAN left them after a search in PBEsol, and corrected for its size", "program": "VASP 6.6.1, with our DFT code for the band gap and the permittivities, and pydefect 0.10.1 for the correction", "known_error": "Seven anion vacancies' levels were 0.2 eV from measured ones on average."}, "notes": ["Charges from +2 to −2 were calculated, in a supercell of 60 atoms whose images lie 9.9 Å apart. There, at one mean-value k-point, away from Γ, VASP relaxed twelve defect structures with PBEsol, and then, with r²SCAN, the best at each charge that the defect held. A relaxation stops, often at its first step in the second functional, once it is predicted to gain under 4 meV more in the first or 8 meV in the second, and that gain is counted. One that runs out of steps may have up to 50 meV left. The size correction (after Kumagai and Oba) uses a static permittivity of 30.", "VASP then ran DD-RSH-CAM on three of the defect's structures and on the perfect cell, with the atoms held. Those are the states that were stable in r²SCAN or might become so, and the hybrid hasn't tested any other charge. The valence-band top is the perfect cell's highest level, moved by r²SCAN's step from its k-point to the true top, and the gap of 5.6 eV is DD-RSH-CAM's by our DFT code. These values leave out spin–orbit coupling, which hardly changes the ground state's gap. DD-RSH-CAM's share of exact exchange falls from 100% at short range to 20% at long range, which is the inverse of the crystal's electronic permittivity, and is half way between at 0.3 Å. Where a band edge is made of d levels whose shell isn't full, DD-RSH-CAM's gap can be far too wide: by 1 to 3 eV in the monoxides from MnO to NiO (Liu et al., 2020, J. Phys.: Condens. Matter 32, 015502). In our tests it is 0.7 eV too wide in TiO₂, whose shell is empty, and in LiCoO₂, whose cobalt has no moment, it is 6.5 eV where HSE06 gives 4.2.", "The remaining notes are on the crystal's structure and ground state.", "In a wide-gap oxide of Ti, V, Nb, Ta, Mo or W, the gap in r²SCAN is typically 0 to 15% below the measured edge of absorption, by our tests."], "values": {"host_band_gap_eV": 5.58, "stable_charges": [2, 0], "transition_levels": [{"charges": "+2/0", "above_valence_band_eV": 3.29, "below_conduction_band_eV": 2.29}]}, "structure": {"cell": {"a": 8.124}, "sites": [["Ba", "8c", 0.25, 0.25, 0.25], ["Ti", "4a", 0, 0, 0], ["Sn", "4b", 0.5, 0.5, 0.5], ["O", "24e", 0.2441, 0, 0]], "relaxed_in": "r²SCAN", "starting_structure": "a calculated one from the Alexandria database"}, "ground_state": {"method": "r²SCAN", "program": "our DFT code", "energy_above_hull_meV_per_atom": 0, "magnetic_order": "none"}, "notes_on_the_results": {"notes": ["As the Fermi level rises through the gap, the defect's charge goes from +2 to 0. (+2/0) lies 3.29 eV above the valence-band top and 2.29 eV below the conduction-band bottom. It takes more than one electron at once (negative U), and there the charge +1 lies 0.11 eV higher. No negative state was found to be stable in the gap.", "Counting from the valence-band top, the study from r²SCAN's energies, in HSE06's gap of 4.5 eV, has (+2/0) at 2.62 eV. That puts (+2/0) 1.86 eV below HSE06's conduction-band bottom.", "At a charge of +2, its nearest Ti (at first 1.98 Å away) moves about 0.25 Å outwards, and its nearest Sn (at first 2.08 Å away) moves about 0.15 Å outwards. At a charge of 0, its nearest Ti (at first 1.98 Å away) moves about 0.2 Å outwards, and its nearest Sn (at first 2.08 Å away) moves about 0.2 Å inwards."]}, "run_times": {"this_property": ["Our DFT code, r²SCAN DFPT permittivity and Born charges with their ground state (10 atoms, 4×4×4 k-mesh, further k-points of its own for the field's response): 16 s on 4 vCPUs (AMD EPYC).", "Our DFT code, RPA@r²SCAN dielectric matrix at one q-point with its ground state (10 atoms, 4 k-points, 1,203 empty bands, 150 eV screening cutoff): 14 s on 16 vCPUs (Intel Xeon).", "Our DFT code, DD-RSH-CAM single point (10 atoms, 4×4×4 k-mesh): 22 s on 16 vCPUs (Intel Xeon).", "Our DFT code, HSE06 single point (10 atoms, 4×4×4 k-mesh): 8 s on 16 vCPUs (AMD EPYC).", "Our DFT code, r²SCAN single point with band energies (10 atoms, 5×5×5 k-mesh, bands at 4 k-points): 8 s on 4 vCPUs (Intel Xeon).", "Our DFT code, r²SCAN DFPT Γ-point phonons, permittivity and Born charges with their ground state (10 atoms, 4×4×4 k-mesh, further k-points of its own for the field's response): 24 s on 4 vCPUs (AMD EPYC).", "pydefect, finite-size charge corrections, 13 runs: 1 to 2 s each on 4 vCPUs (AMD EPYC), summing to 24 s.", "Its runs, timed or not, include those on the perfect crystal, and the semilocal search for the defect's structures."]}}